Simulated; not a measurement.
{"formula": "Ca2ZnAl", "space_group": "P4/mmm", "property": "Bader charges", "method": {"name": "r²SCAN, with Bader's analysis of the density", "program": "our DFT code", "known_error": "In our tests on over 100 crystals, our DFT code's and VASP's mean charges of an element differed by 0.01 e in the median, and by about 0.3 e at most, in perchlorates, where our DFT code's match a calculation with all the electrons."}, "notes": ["A Bader charge is not an oxidation state: in a salt it's usually smaller, and in an alloy it also counts how the atoms share the space.", "Our own script averages the atoms' charges, and gives any maximum of the density on a bond between two like atoms of a non-metal or metalloid to those atoms.", "Electrons between the atoms, as in an electride, count as an atom's unless the density has a maximum there."], "values": {"mean_charges_e": {"Ca": 1.28, "Zn": -1.1, "Al": -1.47}, "mean_basin_volumes_Å3": {"Ca": 15.3, "Zn": 32.2, "Al": 37.9}}, "structure": {"cell": {"a": 5.278, "c": 3.618}, "sites": [["Ca", "2e", 0, 0.5, 0.5], ["Zn", "1a", 0, 0, 0], ["Al", "1c", 0.5, 0.5, 0]], "relaxed_in": "r²SCAN", "starting_structure": "a calculated one from the Alexandria database"}, "ground_state": {"method": "r²SCAN", "program": "our DFT code", "energy_above_hull_meV_per_atom": 63, "magnetic_order": "none"}, "notes_on_the_results": {"notes": ["The remaining notes are on the crystal's structure and ground state.", "Another structure of this formula, one from Alexandria in space group Amm2, lies 20 meV per atom below the crystal."]}, "run_times": {"this_property": ["Our DFT code, r²SCAN single point with Bader charges (4 atoms, 2,106 k-points): 25 s on 4 vCPUs (Intel Xeon)."]}}